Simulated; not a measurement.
{"compound": "GeBr4", "formula": "Br4Ge", "g_per_mol": 392.2, "smiles": "[Br][Ge]([Br])([Br])[Br]", "crystal": "The start is a measured structure (at 213 K, Köhler et al., 2005, Zeitschrift f\\\"ur Kristallographie - New Crystal Structures 220 523; COD 8102925). As it's used here, it's in Pa-3 and is made of molecules, with 8 Br4Ge in a primitive cell.", "method": "Plane-wave PAW DFT in VASP 6.6.1, at 520 eV, without spin–orbit coupling. rev-vdW-DF2 relaxed the crystal, with its cell and in its starting symmetry unless a mode at Γ proved clearly unstable, and the free molecule. r²SCAN-D4, r²SCAN+rVV10 and, in all but the dearest crystals, PBE0-D4 are single points on those structures. The compound is taken to stay this crystal and to evaporate whole: melting, other crystal forms, the loss of a ligand and decomposition weren't calculated, so a value doesn't show that it can be sublimed. Each molecule is in a cube that keeps it over 9 Å from its images, with a dipole correction. The crystal's k-mesh is 2×2×2 for its energies, in a primitive cell of 11.1×11.1×11.1 Å. PBE0's exact exchange is cut off at 7 Å in both phases. No larger or smaller molecule was tried in the vapour. Every method shares rev-vdW-DF2's harmonic vibrations. The crystal has no thermal expansion or disorder, which overstates the entropy of sublimation and the pressure. The gas is ideal, with one conformer and any mirror image. Above its melting point the real pressure is the liquid's, which is lower. The vibrations come from finite differences, of 0.015 Å in the gas and 0.015 Å in the crystal, in a cell of 80 atoms at one k-point, with Phonopy and no dipole–dipole correction. Imaginary modes count as real, and none as under 8 cm⁻¹.", "known_errors": ["In a check against measurements, rev-vdW-DF2 met our marks for enthalpies and temperatures, but missed our mark for changes between like compounds. They're mostly halides, carbonyls, cyclopentadienyls and β-diketonates, with no amide or alkoxide. Some vibrations, single points and gases' shapes were redone after its first scores.", "On 69 measured crystals the enthalpy's mean error was 13% in rev-vdW-DF2, 13% in r²SCAN-D4, 19% in r²SCAN+rVV10 and 11% in PBE0-D4, with biases of +8%, +3%, +17% and +3%. Part of that is the measurements', as two of one compound differ by 13% on average, in the 39 that have several. In rev-vdW-DF2 the change between 92 like pairs was off by 14 kJ/mol (81% of its mean size), with the right sign in 40 of the 53 changes of 10 kJ/mol or more.", "On 29, the kelvins at which a measured pressure is reached were off by 8%, 12%, 8% and 12%, in that order of methods, and the pressures by a mean 1.0, 1.6, 1.0 and 1.7 powers of ten. For the 16 metal-organics, hypothetical packings included, log10 of the calculated pressure over the measured one averaged +1.2, +1.9, +0.1 and +2.4, and 9 M(acac)3's entropies of sublimation were 12 to 20% too high, which r²SCAN+rVV10's high enthalpies offset.", "Hypothetical packings were off by 24% in 25 enthalpies and 15% in 6 temperatures, in rev-vdW-DF2. The worst temperature, ZrBr4's, was off by -44%.", "A second DFT program, our DFT code, repeated 44 early crystals' static energies on the same structures. It differed by a mean 1.5% in r²SCAN+rVV10, but was always lower in rev-vdW-DF2: by 4 to 7% for compounds with carbon, and by up to 18% for halides.", "In small crystals, 680 eV (six tested) or finer grids (five) moved the static energies by 0.6% at most. Another 3 Å on the least vacuum and the mesh's least repeat (eleven) moved them by up to 0.3%, or 2% in SbI3. A larger cell for the vibrations moved six crystals' entropies by up to 1.6%, and their lowest optical modes by up to 7%, but in 39 whose first cell had forces of over 0.04 eV/Å it moved the entropy by up to 6%, and in 17 of those a low mode by 10 to 58%. ", "For a random 30 early molecules of over 35 atoms, a longer search of the gas's shapes, from another seed, gained at most 0.6 kJ/mol (0.3% of the static energy). "], "spin": {"net_unpaired_electrons": "0", "about": "No other spin of the crystal's own molecule was calculated."}, "sublimation": [{"change": "GeBr4, crystal → GeBr4, gas", "static_energy_kJ_per_mol": {"rev-vdW-DF2": 65.3, "r²SCAN-D4": 54.6, "r²SCAN+rVV10": 62.8, "PBE0-D4": 71.5, "range": "16.9 kJ/mol, 27% of their mean size"}, "enthalpy_at_298_K_kJ_per_mol": {"rev-vdW-DF2": 60.4, "r²SCAN-D4": 49.7, "r²SCAN+rVV10": 57.9, "PBE0-D4": 66.6, "range": "16.9 kJ/mol, 29% of their mean size"}, "entropy_at_298_K_and_1_bar_J_per_mol_K": 160, "zero_point_change_kJ_per_mol": -1.2}], "vapour_pressure_over_the_crystal": {"°C": [-50, 0, 25, 50], "log10_Pa": {"rev-vdW-DF2": [-0.8, 1.8, 2.8, 3.6], "r²SCAN-D4": [1.7, 3.8, 4.6, 5.3], "r²SCAN+rVV10": [-0.2, 2.3, 3.2, 4.0], "PBE0-D4": [-2.3, 0.6, 1.7, 2.6], "range": [4.0, 3.2, 2.9, 2.7]}, "K_at_which_it_is_133_Pa_(1_Torr)": {"rev-vdW-DF2": 281, "r²SCAN-D4": 232, "r²SCAN+rVV10": 269, "PBE0-D4": 310, "range": "78 K, 29% of their mean size"}}, "parts_of_the_first_static_energy_kJ_per_mol": {"parting_the_rigid_molecules_in_rev-vdW-DF2": 65.5, "their_relaxing_in_the_gas_in_rev-vdW-DF2": -0.2, "the_D4_term_of_r²SCAN-D4": 35.6, "the_D4_term_of_PBE0-D4": 80.8}, "in_rev-vdW-DF2": {"mean_bonds_Å": {"measured": {"Ge–Br": 2.265}, "relaxed_crystal": {"Ge–Br": 2.309}, "gas": {"Ge–Br": 2.302}}, "crystal": {"density_g_per_cm3": 3.861, "short_contacts_between_molecules_Å": {"Br···Br": 3.82}, "lowest_optical_modes_at_Γ_cm-1": "21 26 26 26 29 29 29 29 29 29 29 29", "space_group": "Pa-3", "hall_symbol": "-P 2ac 2ab 3", "cell_Å_and_degrees": [11.051, 11.051, 11.051, 90.0, 90.0, 90.0], "fractional_sites": "Br 0.2504 0.2504 0.2504; Br 0.0148 0.0045 0.2512; Ge 0.1300 0.1300 0.1300"}, "gas": {"GeBr4": {"search": "The learned potential OrbMol-v2 relaxed 8 shaken starts, with any groups turned, and no other isomer tried. DFT relaxed the shape that it has in the crystal's start, and the potential's lowest. They ended within 0.3 kJ/mol.", "dipole_D": 0.0, "symmetry_within_0.3_Å": {"symmetry_number": 12}, "lowest_modes_cm-1": "70 70 103 103 103 215 310 310 310", "structure_Å": "Br 0.996 1.522 1.410; Br -1.416 1.102 -1.442; Br -1.200 -1.523 1.240; Br 1.621 -1.101 -1.208; Ge 0.000 0.000 0.000"}}}, "run_times": ["r²SCAN single point on a molecule, to choose its spin, in VASP (5 atoms): 38 s on 16 vCPUs (AMD EPYC).", "rev-vdW-DF2 relaxation of a crystal and its cell in VASP (40 atoms): 271 s on 16 vCPUs (AMD EPYC).", "rev-vdW-DF2 force constants of a crystal by finite differences in VASP (80 atoms): 1,485 s on 16 vCPUs (Intel Xeon).", "phonons and free energies from the force constants, in Phonopy (40 atoms): 3 s on 4 vCPUs (AMD EPYC).", "single points on a crystal, up to r²SCAN+rVV10, in VASP (40 atoms): 167 s on 16 vCPUs (Intel Xeon).", "single points on a crystal, up to PBE0, in VASP (40 atoms): 2,248 s on 16 vCPUs (AMD EPYC).", "rev-vdW-DF2 single point on a molecule in its crystal's shape, in VASP (5 atoms): 57 s on 16 vCPUs (AMD EPYC).", "a search of a molecule's shapes, with the learned potential OrbMol-v2 (5 atoms): 10 s on 8 vCPUs (AMD EPYC).", "rev-vdW-DF2 relaxation of a molecule in VASP, 2 runs (5 atoms): 82 to 114 s each on 16 vCPUs (AMD EPYC).", "rev-vdW-DF2 force constants of a molecule by finite differences in VASP (5 atoms): 397 s on 16 vCPUs (AMD EPYC).", "single points on a molecule, up to r²SCAN+rVV10, in VASP (5 atoms): 200 s on 16 vCPUs (Intel Xeon).", "single points on a molecule, up to PBE0, in VASP (5 atoms): 57 s on 16 vCPUs (AMD EPYC)."]}